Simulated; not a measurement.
{"series": "AlN with n Y on cation sites, in a cell of 48 formula units, as a film at -3% strain", "what_changes": "the number n", "about": "These values are gathered from the members' own records, and the series may have further members that aren't given here. A pair of members is compared in the methods that have both. The methods disagree on it if two put it in opposite orders, each by more than any stated margin, and it's otherwise too close to tell if one is within that margin. Signs are counted likewise. A percentage is null where the mean size is within the margin. Agreement between methods doesn't show that they're right.", "quantities": [{"quantity": "the wurtzite phase's gap, in eV", "methods_and_checks": ["DFT, from structures that the learned potential PET-MAD proposed. Each semilocal functional has its own relaxations, and any other method is a single point on those of r²SCAN+rVV10. A film is a bulk cell, strained from its own composition's stress-free wurtzite phase. The gap counts a defect's level. The nearest checks against measurements follow. The HSE06 gap, against AlScN, AlBN, AlYN and ZnMgO films: 12% off on 13 values (mark 10%); the changes are 39% off; 7 of 8 go the right way. This missed our marks."], "members": [{"member": "n = 0 (Al48N48)", "r²SCAN+rVV10": 5.31, "r²SCAN": 5.32, "PBEsol": 4.49, "LDA": 4.72, "HSE06": 6.08, "G₀W₀@r²SCAN": 6.89}, {"member": "n = 4 (Al44Y4N48)", "r²SCAN+rVV10": 4.37, "r²SCAN": 4.39, "PBEsol": 3.67, "LDA": 3.89, "HSE06": 5.16}, {"member": "n = 8 (Al40Y8N48)", "r²SCAN+rVV10": 3.94, "r²SCAN": 3.96, "PBEsol": 3.3, "LDA": 3.48, "HSE06": 4.7}, {"member": "n = 16 (Al32Y16N48)", "r²SCAN+rVV10": 3.25, "r²SCAN": 3.29, "PBEsol": 2.76, "LDA": 2.83, "HSE06": 3.98}], "agreement": {"margin": 0.03, "all methods": {"on_each_member's_sign": {"agree": 4, "disagree": 0}, "on_each_pair's_order": {"agree": 6, "disagree": 0}}, "r²SCAN against r²SCAN+rVV10": {"on_each_member's_sign": {"agree": 4, "disagree": 0}, "on_each_pair's_order": {"agree": 6, "disagree": 0}, "mean_difference": 0.0225, "mean_absolute_difference_as_percent_of_the_mean_size": 0.5, "mean_absolute_difference_in_changes_between_members_as_percent_of_their_mean_size": 1.4}, "PBEsol against r²SCAN+rVV10": {"on_each_member's_sign": {"agree": 4, "disagree": 0}, "on_each_pair's_order": {"agree": 6, "disagree": 0}, "mean_difference": -0.662, "mean_absolute_difference_as_percent_of_the_mean_size": 15.7, "mean_absolute_difference_in_changes_between_members_as_percent_of_their_mean_size": 15.9}, "LDA against r²SCAN+rVV10": {"on_each_member's_sign": {"agree": 4, "disagree": 0}, "on_each_pair's_order": {"agree": 6, "disagree": 0}, "mean_difference": -0.487, "mean_absolute_difference_as_percent_of_the_mean_size": 11.6, "mean_absolute_difference_in_changes_between_members_as_percent_of_their_mean_size": 8.0}, "HSE06 against r²SCAN+rVV10": {"on_each_member's_sign": {"agree": 4, "disagree": 0}, "on_each_pair's_order": {"agree": 6, "disagree": 0}, "mean_difference": 0.763, "mean_absolute_difference_as_percent_of_the_mean_size": 18.1, "mean_absolute_difference_in_changes_between_members_as_percent_of_their_mean_size": 2.9}}}, {"quantity": "the barrier to uniform reversal by the layered hexagonal structure, in meV per formula unit", "methods_and_checks": ["DFT, from structures that the learned potential PET-MAD proposed. Each semilocal functional has its own relaxations, and any other method is a single point on those of r²SCAN+rVV10. A film is a bulk cell, strained from its own composition's stress-free wurtzite phase. A barrier is its top over the starting state, so it leaves out the larger climb from any lower structure on the way. Barriers have no measured values. The nearest checks against measurements follow, for r²SCAN+rVV10. The steepest slope of a uniform reversal's energy against its polarisation, in stress-free cells, against alloy films' coercive fields: 4.0 times as large on 9 values (mark 50%). This missed our marks. In clamped AlScN it's 6 times. Films switch by nuclei and moving walls. That slope's relative changes, against those of coercive fields: the changes are 39% off; 12 of 14 go the right way. This met our marks."], "members": [{"member": "n = 0 (Al48N48)", "r²SCAN+rVV10": 707.7, "r²SCAN": 707.1, "PBEsol": 664.0, "LDA": 685.1, "HSE06": 700.5, "RPA@r²SCAN": 699.9}, {"member": "n = 4 (Al44Y4N48)", "note": "Its own record lists a doubt. In r²SCAN+rVV10 the band by the layered hexagonal structure turns sharply at its highest image, which thus wasn't climbing when the band ended. So that barrier is only that image's height, and may be no saddle's.", "r²SCAN+rVV10": 630.4, "r²SCAN": 614.9, "PBEsol": 602.9, "LDA": 626.7, "HSE06": 616.3}, {"member": "n = 8 (Al40Y8N48)", "r²SCAN+rVV10": 574.8, "r²SCAN": 564.4, "PBEsol": 546.3, "LDA": 565.3, "HSE06": 565.0}, {"member": "n = 16 (Al32Y16N48)", "r²SCAN+rVV10": 476.0, "r²SCAN": 463.1, "PBEsol": 457.7, "LDA": 476.1, "HSE06": 463.8}], "agreement": {"margin": 2.0, "all methods": {"on_each_member's_sign": {"agree": 4, "disagree": 0}, "on_each_pair's_order": {"agree": 6, "disagree": 0}}, "r²SCAN against r²SCAN+rVV10": {"on_each_member's_sign": {"agree": 4, "disagree": 0}, "on_each_pair's_order": {"agree": 6, "disagree": 0}, "mean_difference": -9.85, "mean_absolute_difference_as_percent_of_the_mean_size": 1.6, "mean_absolute_difference_in_changes_between_members_as_percent_of_their_mean_size": 6.3}, "PBEsol against r²SCAN+rVV10": {"on_each_member's_sign": {"agree": 4, "disagree": 0}, "on_each_pair's_order": {"agree": 6, "disagree": 0}, "mean_difference": -29.5, "mean_absolute_difference_as_percent_of_the_mean_size": 4.9, "mean_absolute_difference_in_changes_between_members_as_percent_of_their_mean_size": 10.3}, "LDA against r²SCAN+rVV10": {"on_each_member's_sign": {"agree": 4, "disagree": 0}, "on_each_pair's_order": {"agree": 6, "disagree": 0}, "mean_difference": -8.92, "mean_absolute_difference_as_percent_of_the_mean_size": 1.5, "mean_absolute_difference_in_changes_between_members_as_percent_of_their_mean_size": 9.8}, "HSE06 against r²SCAN+rVV10": {"on_each_member's_sign": {"agree": 4, "disagree": 0}, "on_each_pair's_order": {"agree": 6, "disagree": 0}, "mean_difference": -10.8, "mean_absolute_difference_as_percent_of_the_mean_size": 1.8, "mean_absolute_difference_in_changes_between_members_as_percent_of_their_mean_size": 3.1}}}, {"quantity": "the barrier on the lowest free path found, in meV per formula unit", "methods_and_checks": ["DFT, from structures that the learned potential PET-MAD proposed. Each semilocal functional has its own relaxations, and any other method is a single point on those of r²SCAN+rVV10. A film is a bulk cell, strained from its own composition's stress-free wurtzite phase. A barrier is its top over the starting state, so it leaves out the larger climb from any lower structure on the way. On a free path the rows of atoms needn't reverse in step, so its barrier depends on the cell's size. The main method is r²SCAN+rVV10. The other methods have only the saddle that is highest in the main one. Barriers have no measured values. The nearest checks against measurements follow, for r²SCAN+rVV10. The steepest slope of a uniform reversal's energy against its polarisation, in stress-free cells, against alloy films' coercive fields: 4.0 times as large on 9 values (mark 50%). This missed our marks. In clamped AlScN it's 6 times. Films switch by nuclei and moving walls. That slope's relative changes, against those of coercive fields: the changes are 39% off; 12 of 14 go the right way. This met our marks."], "members": [{"member": "n = 0 (Al48N48)", "r²SCAN+rVV10": 110.5, "r²SCAN": 105.8, "PBEsol": 108.6, "LDA": 113.0, "HSE06": 106.9}, {"member": "n = 4 (Al44Y4N48)", "r²SCAN+rVV10": 75.8, "r²SCAN": 71.3, "PBEsol": 76.2, "LDA": 79.4, "HSE06": 72.2}, {"member": "n = 8 (Al40Y8N48)", "r²SCAN+rVV10": 63.7, "r²SCAN": 59.3, "PBEsol": 63.7, "LDA": 67.1, "HSE06": 59.2}, {"member": "n = 16 (Al32Y16N48)", "note": "Its own record lists a doubt. In PET-MAD the free path passes through a structure 25 meV per formula unit below both polar states. The barrier that is given counts from the start, and the climb out of that structure is larger. On the free path HSE06 has only a point at the r²SCAN+rVV10 top, and is much lower there. Its own top may lie elsewhere on that path and be higher.", "r²SCAN+rVV10": 19.9, "r²SCAN": 14.1, "PBEsol": 23.4, "LDA": 26.3, "HSE06": 11.1}], "agreement": {"margin": 2.0, "all methods": {"on_each_member's_sign": {"agree": 4, "disagree": 0}, "on_each_pair's_order": {"agree": 6, "disagree": 0}}, "r²SCAN against r²SCAN+rVV10": {"on_each_member's_sign": {"agree": 4, "disagree": 0}, "on_each_pair's_order": {"agree": 6, "disagree": 0}, "mean_difference": -4.85, "mean_absolute_difference_as_percent_of_the_mean_size": 7.2, "mean_absolute_difference_in_changes_between_members_as_percent_of_their_mean_size": 1.5}, "PBEsol against r²SCAN+rVV10": {"on_each_member's_sign": {"agree": 4, "disagree": 0}, "on_each_pair's_order": {"agree": 6, "disagree": 0}, "mean_difference": 0.5, "mean_absolute_difference_as_percent_of_the_mean_size": 2.1, "mean_absolute_difference_in_changes_between_members_as_percent_of_their_mean_size": 5.8}, "LDA against r²SCAN+rVV10": {"on_each_member's_sign": {"agree": 4, "disagree": 0}, "on_each_pair's_order": {"agree": 6, "disagree": 0}, "mean_difference": 3.98, "mean_absolute_difference_as_percent_of_the_mean_size": 5.9, "mean_absolute_difference_in_changes_between_members_as_percent_of_their_mean_size": 4.2}, "HSE06 against r²SCAN+rVV10": {"on_each_member's_sign": {"agree": 4, "disagree": 0}, "on_each_pair's_order": {"agree": 6, "disagree": 0}, "mean_difference": -5.12, "mean_absolute_difference_as_percent_of_the_mean_size": 7.6, "mean_absolute_difference_in_changes_between_members_as_percent_of_their_mean_size": 5.8}}}, {"quantity": "the polarisation that reverses by the layered hexagonal structure, in μC/cm²", "methods_and_checks": ["DFT, from structures that the learned potential PET-MAD proposed. Each semilocal functional has its own relaxations, and any other method is a single point on those of r²SCAN+rVV10. A film is a bulk cell, strained from its own composition's stress-free wurtzite phase. The nearest checks against measurements follow, for r²SCAN+rVV10. The polarisation, against the remanent one of AlScN, AlBN, AlYN, AlGdN, GaScN and ZnMgO films: 7% off on 15 values (mark 10%); the changes are 37% off; 6 of 6 go the right way. This met our marks."], "members": [{"member": "n = 0 (Al48N48)", "r²SCAN+rVV10": 149.8, "r²SCAN": 149.4, "PBEsol": 149.0, "LDA": 151.7}, {"member": "n = 4 (Al44Y4N48)", "r²SCAN+rVV10": 142.5, "r²SCAN": 142.0, "PBEsol": 141.8, "LDA": 144.2}, {"member": "n = 8 (Al40Y8N48)", "r²SCAN+rVV10": 136.5, "r²SCAN": 136.1, "PBEsol": 135.8, "LDA": 138.1}, {"member": "n = 16 (Al32Y16N48)", "r²SCAN+rVV10": 123.2, "r²SCAN": 122.9, "PBEsol": 122.4, "LDA": 124.4}], "agreement": {"margin": 0.3, "all methods": {"on_each_member's_sign": {"agree": 4, "disagree": 0}, "on_each_pair's_order": {"agree": 6, "disagree": 0}}, "r²SCAN against r²SCAN+rVV10": {"on_each_member's_sign": {"agree": 4, "disagree": 0}, "on_each_pair's_order": {"agree": 6, "disagree": 0}, "mean_difference": -0.4, "mean_absolute_difference_as_percent_of_the_mean_size": 0.3, "mean_absolute_difference_in_changes_between_members_as_percent_of_their_mean_size": 0.7}, "PBEsol against r²SCAN+rVV10": {"on_each_member's_sign": {"agree": 4, "disagree": 0}, "on_each_pair's_order": {"agree": 6, "disagree": 0}, "mean_difference": -0.75, "mean_absolute_difference_as_percent_of_the_mean_size": 0.5, "mean_absolute_difference_in_changes_between_members_as_percent_of_their_mean_size": 0.5}, "LDA against r²SCAN+rVV10": {"on_each_member's_sign": {"agree": 4, "disagree": 0}, "on_each_pair's_order": {"agree": 6, "disagree": 0}, "mean_difference": 1.6, "mean_absolute_difference_as_percent_of_the_mean_size": 1.2, "mean_absolute_difference_in_changes_between_members_as_percent_of_their_mean_size": 2.6}}}]}